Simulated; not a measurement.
{"formula": "PdRuO4", "space_group": "P2_1/c", "property": "magnetic ground state among collinear orders", "method": {"name": "r²SCAN", "program": "dft", "known_error": "On insulators without a U in our tests, it told rightly whether a magnet has a net moment or is an antiferromagnet in 124 of 135, missed measured ordered moments by 0.4 μB on average, and gave an order to 9 of 22 that really have none. Its competing phases and elements may have used any of our builds. Put on one zero, their energies agreed within 0.13 meV per atom in nine of ten, but about one magnetic run in fifty ended in another state."}, "notes": ["The moments are spins alone, and a site's is that within a sphere whose radius is about 0.4 of its atom's shortest bond. That holds only a third to three quarters of a 4d or 5d ion's spin.", "A label such as O1 counts that element's sites, in the structure's order."], "caution": "Some of these results are doubtful; see the notes after them.", "values": {"magnetic_order": "antiferromagnetic", "kind_of_order_is_decided_in_this_method": true, "net_moment_μB_per_formula_unit": 0.0, "site_moments_μB": {"Ru": [0.88, -0.88], "O1": [0.11, -0.11], "O2": [0.04, -0.04]}, "list_of_orders": [{"order": "the ground state's order (spins opposed in all of the Ru–Ru pairs at 3.56 Å, all at 5.43 Å and none at 5.45 Å)", "energy_meV_per_magnetic_atom": -131}, {"order": "spins opposed in all of the Ru–Ru pairs at 3.56 Å, none at 5.43 Å and none at 5.45 Å", "energy_meV_per_magnetic_atom": -116}, {"order": "spins opposed in half of the Ru–Ru pairs at 3.56 Å, none at 5.43 Å and all at 5.45 Å", "energy_meV_per_magnetic_atom": -55}, {"order": "parallel spins", "energy_meV_per_magnetic_atom": 0}]}, "structure": {"cell": {"a": 5.431, "b": 4.595, "c": 5.448, "beta": 110.72}, "sites": [["Pd", "2a", 0, 0, 0], ["Ru", "2d", 0.5, 0, 0.5], ["O", "4e", 0.1487, 0.1684, 0.3598], ["O", "4e", 0.3589, 0.6865, 0.652]], "relaxed_in": "r²SCAN", "starting_structure": "a calculated one from the Alexandria database"}, "ground_state": {"method": "r²SCAN", "program": "dft", "energy_above_hull_meV_per_atom": 0}, "notes_on_the_results": {"notes": ["By their coarse meshes of k-points, the list's energies can be several meV off.", "Spins are opposed in all of the Ru–Ru pairs at 3.56 Å and in none at 4.60 Å. The spins form alternating (1 0 −2) layers, 2.7 Å apart.", "This is the lowest state found from 18 collinear starts. The list's distances and energies, per Ru, are from rougher runs with fewer k-points, on one structure close to the final one. With the two compared states relaxed and with the full k-points, this state lies 117 meV per Ru below parallel spins. The list leaves out further states, from +0.2 up.", "Without a U, the gap in r²SCAN of a compound with moments on an open d shell can be several times too narrow.", "The ground state leaves out spin–orbit coupling, which is strong on Ru, and can change or remove the moments, and with them the order and any gap."]}}